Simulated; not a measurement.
{"series": "Grain boundaries in Nb (bcc): the misorientation of the (111) twin, on other planes through [1-10]", "what_changes": "the plane's inclination to (111)", "about": "These values are gathered from the members' own records, and the series may have further members that aren't given here. A pair of members is compared in the methods that have both. The methods disagree on it if two put it in opposite orders, each by more than any stated margin, and it's otherwise too close to tell if one is within that margin. Signs are counted likewise. A percentage is null where the mean size is within the margin. Agreement between methods doesn't show that they're right.", "quantities": [{"quantity": "the boundary's energy, in J/m²", "methods_and_checks": ["DFT at 0 K in the DFT code, on the lowest form that a search with potentials found, but for any that was set aside. r²SCAN relaxed it, and PBEsol and RPBE are single points, scaled to their own bulk volumes. The parted faces keep the boundary's repeat, with no larger reconstruction, and may keep part of the boundary. This sort missed its lab check, of clean boundaries in metals. The median of three of our higher-energy boundaries stood for a polycrystal. The energies were measured hot, and ours are at 0 K. Works of separation are unchecked."], "members": [{"member": "0.0°, Σ3 (111)[1-10] symmetric tilt boundary", "r²SCAN": 1.384, "PBEsol": 1.437, "RPBE": 1.299}, {"member": "13.3°, Σ3 (774)/(558)[1-10] asymmetric tilt boundary", "note": "With all its atoms free, the cleaved cell's thin grains or its second boundary changed, and r²SCAN's work of separation was 3.79 J/m². So the half of it around that boundary was held, which can leave the work a few per cent high. The grains are distorted even in their middles (an atom's neighbours lie up to 0.16 Å from their places), so the two boundaries interact. ", "r²SCAN": 1.251, "PBEsol": 1.329, "RPBE": 1.188}, {"member": "19.5°, Σ3 (552)/(112)[1-10] asymmetric tilt boundary", "r²SCAN": 1.241, "PBEsol": 1.318, "RPBE": 1.183}, {"member": "35.3°, Σ3 (110)/(114)[1-10] asymmetric tilt boundary", "r²SCAN": 1.051, "PBEsol": 1.141, "RPBE": 1.023}, {"member": "46.7°, Σ3 (77-2)/(1 1 10)[1-10] asymmetric tilt boundary", "r²SCAN": 0.896, "PBEsol": 0.972, "RPBE": 0.867}, {"member": "54.7°, Σ3 (22-1)/(001)[1-10] asymmetric tilt boundary", "r²SCAN": 0.744, "PBEsol": 0.812, "RPBE": 0.724}, {"member": "64.8°, Σ3 (55-4)/(-1-18)[1-10] asymmetric tilt boundary", "r²SCAN": 0.588, "PBEsol": 0.644, "RPBE": 0.578}, {"member": "70.5°, Σ3 (11-1)/(-1-15)[1-10] asymmetric tilt boundary", "note": "With all its atoms free, the cleaved cell's thin grains or its second boundary changed, and r²SCAN's work of separation was 4.59 J/m². So the half of it around that boundary was held, which can leave the work a few per cent high.", "r²SCAN": 0.498, "PBEsol": 0.554, "RPBE": 0.493}, {"member": "90.0°, Σ3 (112)[1-10] symmetric tilt boundary", "r²SCAN": 0.239, "PBEsol": 0.27, "RPBE": 0.237}], "agreement": {"margin": 0.02, "all methods": {"on_each_member's_sign": {"agree": 9, "disagree": 0}, "on_each_pair's_order": {"agree": 35, "disagree": 0, "too_close_to_tell": 1}}, "PBEsol against r²SCAN": {"on_each_member's_sign": {"agree": 9, "disagree": 0}, "on_each_pair's_order": {"agree": 35, "disagree": 0, "too_close_to_tell": 1}, "mean_difference": 0.065, "mean_absolute_difference_as_percent_of_the_mean_size": 7.4, "mean_absolute_difference_in_changes_between_members_as_percent_of_their_mean_size": 4.4}, "RPBE against r²SCAN": {"on_each_member's_sign": {"agree": 9, "disagree": 0}, "on_each_pair's_order": {"agree": 35, "disagree": 0, "too_close_to_tell": 1}, "mean_difference": -0.0333, "mean_absolute_difference_as_percent_of_the_mean_size": 3.8, "mean_absolute_difference_in_changes_between_members_as_percent_of_their_mean_size": 7.2}}}, {"quantity": "the work of separation, in J/m²", "methods_and_checks": ["DFT at 0 K in the DFT code, on the lowest form that a search with potentials found, but for any that was set aside. r²SCAN relaxed it, and PBEsol and RPBE are single points, scaled to their own bulk volumes. The parted faces keep the boundary's repeat, with no larger reconstruction, and may keep part of the boundary. This sort missed its lab check, of clean boundaries in metals. The median of three of our higher-energy boundaries stood for a polycrystal. The energies were measured hot, and ours are at 0 K. Works of separation are unchecked."], "members": [{"member": "0.0°, Σ3 (111)[1-10] symmetric tilt boundary", "r²SCAN": 3.64, "PBEsol": 3.83, "RPBE": 3.11}, {"member": "13.3°, Σ3 (774)/(558)[1-10] asymmetric tilt boundary", "note": "With all its atoms free, the cleaved cell's thin grains or its second boundary changed, and r²SCAN's work of separation was 3.79 J/m². So the half of it around that boundary was held, which can leave the work a few per cent high. The grains are distorted even in their middles (an atom's neighbours lie up to 0.16 Å from their places), so the two boundaries interact. ", "r²SCAN": 3.8, "PBEsol": 3.98, "RPBE": 3.25}, {"member": "19.5°, Σ3 (552)/(112)[1-10] asymmetric tilt boundary", "r²SCAN": 3.74, "PBEsol": 3.91, "RPBE": 3.2}, {"member": "35.3°, Σ3 (110)/(114)[1-10] asymmetric tilt boundary", "r²SCAN": 3.69, "PBEsol": 3.86, "RPBE": 3.14}, {"member": "46.7°, Σ3 (77-2)/(1 1 10)[1-10] asymmetric tilt boundary", "r²SCAN": 4.02, "PBEsol": 4.22, "RPBE": 3.45}, {"member": "54.7°, Σ3 (22-1)/(001)[1-10] asymmetric tilt boundary", "r²SCAN": 4.15, "PBEsol": 4.38, "RPBE": 3.58}, {"member": "64.8°, Σ3 (55-4)/(-1-18)[1-10] asymmetric tilt boundary", "r²SCAN": 4.46, "PBEsol": 4.7, "RPBE": 3.86}, {"member": "70.5°, Σ3 (11-1)/(-1-15)[1-10] asymmetric tilt boundary", "note": "With all its atoms free, the cleaved cell's thin grains or its second boundary changed, and r²SCAN's work of separation was 4.59 J/m². So the half of it around that boundary was held, which can leave the work a few per cent high.", "r²SCAN": 4.59, "PBEsol": 4.81, "RPBE": 3.98}, {"member": "90.0°, Σ3 (112)[1-10] symmetric tilt boundary", "r²SCAN": 4.81, "PBEsol": 5.03, "RPBE": 4.19}], "agreement": {"margin": 0.04, "all methods": {"on_each_member's_sign": {"agree": 9, "disagree": 0}, "on_each_pair's_order": {"agree": 35, "disagree": 0, "too_close_to_tell": 1}}, "PBEsol against r²SCAN": {"on_each_member's_sign": {"agree": 9, "disagree": 0}, "on_each_pair's_order": {"agree": 35, "disagree": 0, "too_close_to_tell": 1}, "mean_difference": 0.202, "mean_absolute_difference_as_percent_of_the_mean_size": 4.9, "mean_absolute_difference_in_changes_between_members_as_percent_of_their_mean_size": 6.2}, "RPBE against r²SCAN": {"on_each_member's_sign": {"agree": 9, "disagree": 0}, "on_each_pair's_order": {"agree": 35, "disagree": 0, "too_close_to_tell": 1}, "mean_difference": -0.571, "mean_absolute_difference_as_percent_of_the_mean_size": 13.9, "mean_absolute_difference_in_changes_between_members_as_percent_of_their_mean_size": 7.5}}}, {"quantity": "the excess volume, in Å³/Å²", "methods_and_checks": ["DFT at 0 K in the DFT code, on the lowest form that a search with potentials found, but for any that was set aside. r²SCAN relaxed it, and PBEsol and RPBE are single points, scaled to their own bulk volumes. The parted faces keep the boundary's repeat, with no larger reconstruction, and may keep part of the boundary. This sort missed its lab check, of clean boundaries in metals. The median of three of our higher-energy boundaries stood for a polycrystal. The energies were measured hot, and ours are at 0 K. Works of separation are unchecked."], "members": [{"member": "0.0°, Σ3 (111)[1-10] symmetric tilt boundary", "r²SCAN": 0.11}, {"member": "13.3°, Σ3 (774)/(558)[1-10] asymmetric tilt boundary", "note": "With all its atoms free, the cleaved cell's thin grains or its second boundary changed, and r²SCAN's work of separation was 3.79 J/m². So the half of it around that boundary was held, which can leave the work a few per cent high. The grains are distorted even in their middles (an atom's neighbours lie up to 0.16 Å from their places), so the two boundaries interact. ", "r²SCAN": 0.15}, {"member": "19.5°, Σ3 (552)/(112)[1-10] asymmetric tilt boundary", "r²SCAN": 0.13}, {"member": "35.3°, Σ3 (110)/(114)[1-10] asymmetric tilt boundary", "r²SCAN": 0.12}, {"member": "46.7°, Σ3 (77-2)/(1 1 10)[1-10] asymmetric tilt boundary", "r²SCAN": 0.11}, {"member": "54.7°, Σ3 (22-1)/(001)[1-10] asymmetric tilt boundary", "r²SCAN": 0.09}, {"member": "64.8°, Σ3 (55-4)/(-1-18)[1-10] asymmetric tilt boundary", "r²SCAN": 0.07}, {"member": "70.5°, Σ3 (11-1)/(-1-15)[1-10] asymmetric tilt boundary", "note": "With all its atoms free, the cleaved cell's thin grains or its second boundary changed, and r²SCAN's work of separation was 4.59 J/m². So the half of it around that boundary was held, which can leave the work a few per cent high.", "r²SCAN": 0.06}, {"member": "90.0°, Σ3 (112)[1-10] symmetric tilt boundary", "r²SCAN": 0.03}]}]}